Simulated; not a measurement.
{"series": "Guests put into the same voids of amorphous TiN, in which only the guest changes", "guest": "Au", "host": "amorphous TiN", "what": "One extra Au atom, put in turn into each cell's roomiest void and the roomiest that lies 4.5 Å or more from that, and the lowest way that was found out of the place in which it comes to rest. That can be the site of a host atom, which it has pushed away. These are single hops, often uphill or with neighbours moving too, and not a path across the film.", "method": "Plane-wave PAW DFT in our DFT code, in neutral cells at the host's own lattice, with a Gaussian smearing of 0.1 eV and no vibrational terms. r²SCAN relaxed the atoms to about 0.025 eV/Å, and ran climbing-image elastic bands to 0.06, at the one k-point (¼, ¼, ¼) and without the program's default test that a top has only one unstable direction. Its energies are single points with a search for lower electronic states, on a shifted 2×2×2 mesh, with a smooth cutoff centred on 510 eV, and are extrapolated to no smearing. PBEsol and RPBE have the same structures, scaled to the host's volume in that functional, with no relaxation or search of their own, so a very low barrier can come out negative. They start from r²SCAN's state, or for a foreign guest from V to Ni afresh, with a moment on it.", "search": "The learned potential PET-MAD-S 1.6 let the guest fall, up to six times, to any lower state that it found within 2 Å or behind a barrier under 0.3 eV. It then pulled it in up to 16 directions until it rested in a well 2 Å or more away, and relaxed up to six of those paths. r²SCAN ran up to four of the lowest. From r²SCAN's start, another learned potential then made bands to up to 32 points around the guest, and r²SCAN ran up to three of the lowest. Where r²SCAN met a lower start, both searches proposed again from there, for up to six rounds in all. r²SCAN's lowest band from the last start that moves the guest 1.8 Å or more is given, with any that ends in a well preferred. In 2 of the voids a like guest's result pointed to a much lower path or site, so its path, or its whole structure with this guest in its place, was tried too, with more rounds from any lower start. ", "definitions": "The solution energy is the cell's with the guest, less the host's and that of an atom of the guest's element. Where the host relaxed to a lower state once the guest was taken out, that state is the reference (host_settled_by_eV). The barrier is the path's top over its start, and the top over the element is the sum of those two. Any settling of the glass along the path counts in its top and end. Where the guest's resting place includes the chief moves of a still lower state, which the same cell reached once a guest was taken out in another run, that one is the reference (host_settled_in_another_run_by_eV). An element's reference is its crystal, relaxed in each functional: face-centred cubic Au. A rate is (kT/h) exp(−barrier/kT), with that prefactor assumed, for a guest that is already at the start. It ignores the hop back, and so is no rate of diffusion. Neighbours lie within 0.45 Å of the sum of the two covalent radii. Charges and volumes are Bader's, and are null where the program warned of unstable basins at or beside the guest, and for Be, whose charges proved erratic. Moments are Hirshfeld's, and in a host that is otherwise no magnet a small one on the cell alone may be an artefact. atoms_near lists those within 3.6 Å of the guest, by their x, y and z from it in Å. band is at the one k-point, and gives each image's distance of the guest from its start in Å, and its energy in eV. Of the other bands, an unfinished one was usually stopped as too high, so its top is no saddle, and one to no well ends under 0.05 eV below its top. band's_warnings are the program's own codes. estimated_change_at_a_relaxed_volume_eV comes from the pressures and the bulk modulus, and isn't included in any value.", "lab_check": "This missed its check. It rests on three loose measurements of Cu's activation energy, with a mark of 25% on average. The last probably includes the energy of solution, and our mean top over the element is 58% under it. We found no value that we could use for amorphous Ta–N, Ta–Si–N, Ti–Si–N, W–N or a carbide. In 32 scored cases in metallic glasses the same barrier was on average 53% off, and too low in all. So these single hops' barriers and rates shouldn't be taken for those of long-range diffusion. No solution energy was checked.", "known_errors": "Sites differ, so in nitrides and carbides a case's mean solution energy has a standard error of about 0.24 eV (34% of its typical size), and its mean barrier one of 0.23 eV (18%). In other hosts those are 0.16 eV (26%) and 0.18 eV (16%). A missed path leaves a barrier too high, and a missed site leaves a solution energy too high and usually its barrier too low. A settling of the glass that no run exposed counts as binding, and leaves a solution energy too low. The later rounds of the search lowered the first round's top by over 0.1 eV in 161 of 791 voids. In 5% of hops the motion across the top is chiefly the host's, so the barrier of the guest's own step may differ. In 15 cases, a search twice as hard from another seed moved 90 solution energies by a mean of 0.24 eV (31% of their mean size): 22 down and 14 up by over 0.1 eV, and at worst by 2.0. It moved 88 barriers by a mean of 0.29 eV (22% of their mean size): 22 down and 24 up by over 0.1 eV, and at worst by 2.5. It moved those 15 cases' mean barriers by a mean of 0.16 eV (12% of their mean size). Going from the one k-point to the mesh moved 1309 barriers of voids and vacancies by a mean of 0.05 eV (5% of their mean size), and a 3×3×3 mesh then moved 16 voids' barriers by a mean of 0.02 eV (1% of their mean size). VASP's r²SCAN, on the same structures, differed from 23 barriers by a mean of 0.005 eV (0.5% of their mean size). The test of a top's order left 13 voids' barriers unchanged, 12 of them in metallic glasses. Three more, in trial cells of nitrides, gave no comparison, as the repeat found a lower start. No larger cell was tried.", "the_host": {"cells": "2 periodic cells with no surface, chosen from four or five for a low energy and no strong Bragg peak, though so small a cell can be partly ordered or demixed. Learned potentials quenched them from the melt (PET-MAD-S 1.6 at about 700 and 2000 K/ps), with springs to keep hot anions from pairing. The learned PET-MAD-S 1.6 annealed each briefly and kept whichever of 340 or more local disturbances, swaps of unlike atoms among them, lowered it, and r²SCAN relaxed it to about zero stress. Such a glass can still settle further, and a deposited film can be more porous, less pure or crystalline.", "atoms_in_a_cell": {"N": 60, "Ti": 60}, "in_r²SCAN_without_spin": {"density_g_cm3": 4.77, "one_cell's_rough_bulk_modulus_GPa": 200, "states_at_the_Fermi_level_per_eV_and_atom": 0.4, "mean_Bader_charges_e": {"N": -1.73, "Ti": 1.73}}}, "over_the_voids": {"top_over_the_element_eV": {"count": 4, "mean": {"r²SCAN": 3.67, "PBEsol": 3.51, "RPBE": 3.57}, "r²SCAN's_range": [2.8, 5.61], "r²SCAN's_standard_error": 0.66, "methods'_agreement_beyond_0.05_eV": {"on_each_member's_sign": {"agree": 4, "disagree": 0}, "on_each_pair's_order": {"agree": 6, "disagree": 0}}}}, "voids": [{"cell": 1, "doubts": ["Some of these results are doubtful; see the notes after them."], "top_over_the_element_eV": {"r²SCAN": 2.9, "PBEsol": 2.75, "RPBE": 2.76}, "in_r²SCAN": {"start's_distance_from_the_void_Å": 0.5, "at_the_start": {"neighbours": {"N": {"count": 1, "shortest_Å": 2.19, "mean_Å": 2.19}, "Ti": {"count": 9, "shortest_Å": 2.5, "mean_Å": 2.89}}, "charge_e": -0.91, "volume_Å³": 23.1, "moment_μB": 0.0}, "host_atoms_displaced_over_1_Å_at_the_start": {"N": 1}, "rise_in_the_cell's_pressure_on_insertion_GPa": 1.77, "estimated_change_at_a_relaxed_volume_eV": {"solution_energy": -0.06, "barrier": -0.17}, "at_the_top": {"neighbours": {"N": {"count": 2, "shortest_Å": 2.29, "mean_Å": 2.39}, "Ti": {"count": 8, "shortest_Å": 2.52, "mean_Å": 2.77}}, "charge_e": -0.81, "volume_Å³": 21.4, "moment_μB": 0.0}, "moving_most_across_the_top": "N, 3.0 Å from the guest", "at_the_end": {"neighbours": {"N": {"count": 1, "shortest_Å": 2.39, "mean_Å": 2.39}, "Ti": {"count": 8, "shortest_Å": 2.49, "mean_Å": 2.78}}, "charge_e": -0.83, "volume_Å³": 22.1, "moment_μB": 0.0}, "jump_Å": 2.01, "neighbours_left_behind": 6, "other_atoms_that_moved_over_1_Å": ["N 3.1", "N 2.3"], "band": [[0.0, 0.0], [0.1, 0.16], [0.2, 0.65], [0.2, 0.95], [0.9, 1.43], [1.6, 1.46], [1.8, 1.53], [1.9, 1.65], [2.0, 1.13], [2.0, 0.8], [2.0, 0.7]], "other_bands'_tops_eV": ["1.65", "2.03", "2.03"], "proposed_paths_that_gave_no_band": 1, "moved_with_spin": false, "rise_in_the_cell's_pressure_from_start_to_top_GPa": 1.62}, "notes_on_the_results": {"doubts": ["The motion across the top is chiefly that of other atoms, so the barrier of the hopping atom's own step may differ."]}}, {"cell": 1, "doubts": ["Some of these results are doubtful; see the notes after them."], "top_over_the_element_eV": {"r²SCAN": 2.8, "PBEsol": 2.54, "RPBE": 2.69}, "host_settled_in_another_run_by_eV": {"r²SCAN": 0.82}, "in_r²SCAN": {"start's_distance_from_the_void_Å": 0.7, "at_the_start": {"neighbours": {"Ti": {"count": 7, "shortest_Å": 2.49, "mean_Å": 2.67}}, "charge_e": -1.12, "volume_Å³": 22.6, "moment_μB": 0.0, "atoms_near": "Ti 2.10 -0.29 1.31; Ti -1.82 0.65 1.66; N 1.33 -1.33 -1.77; Ti -1.67 1.35 -1.54; Ti -0.52 -2.31 1.18; Ti -0.39 -0.80 -2.59; N -2.11 -0.75 -1.65; Ti 1.94 0.71 -1.92; Ti 0.89 2.70 -0.02; N 2.63 1.21 0.01; N -2.26 -1.51 1.35; N -0.96 2.35 1.67; N 0.05 1.21 -2.81; N 1.20 -1.93 2.34; N -3.04 1.21 0.13; N -0.89 -3.39 -0.36; N -1.10 3.22 -1.16"}, "host_atoms_displaced_over_1_Å_at_the_start": {"N": 2, "Ti": 3}, "rise_in_the_cell's_pressure_on_insertion_GPa": 3.17, "estimated_change_at_a_relaxed_volume_eV": {"solution_energy": -0.16, "barrier": 0.1}, "at_the_top": {"neighbours": {"Ti": {"count": 7, "shortest_Å": 2.51, "mean_Å": 2.71}}, "charge_e": -1.08, "volume_Å³": 22.9, "moment_μB": 0.0}, "moving_most_across_the_top": "N, 6.2 Å from the guest", "at_the_end": {"neighbours": {"N": {"count": 1, "shortest_Å": 2.43, "mean_Å": 2.43}, "Ti": {"count": 10, "shortest_Å": 2.46, "mean_Å": 2.86}}, "charge_e": -0.94, "volume_Å³": 20.3, "moment_μB": 0.0}, "jump_Å": 3.76, "neighbours_left_behind": 4, "other_atoms_that_moved_over_1_Å": ["N 2.2", "N 1.9", "N 1.5", "N 1.4", "N 1.1", "Ti 1.0"], "band": [[0.0, 0.0], [0.1, 0.43], [0.2, -5.75], [0.3, -19.4], [2.1, -24.98], [1.9, -21.7], [2.0, -22.62], [2.0, -22.12], [2.4, -24.48], [2.7, -15.38], [3.2, -3.87], [3.6, -1.0], [3.8, -0.52]], "band's_warnings": ["neb_end_point"], "other_bands'_tops_eV": ["1.25 (unfinished)", "1.73 (unfinished)", "4.09 (unfinished)", "4.55 (unfinished)"], "moved_with_spin": false, "rise_in_the_cell's_pressure_from_start_to_top_GPa": -1.07}, "notes_on_the_results": {"doubts": ["The motion across the top is chiefly that of other atoms, so the barrier of the hopping atom's own step may differ.", "Between its ends the band dips 24.5 eV below both, so the barrier isn't that of leaving the lowest state on the way."]}}, {"cell": 2, "doubts": ["Some of these results are doubtful; see the notes after them."], "top_over_the_element_eV": {"PBEsol": 3.27, "RPBE": 3.32}, "host_settled_by_eV": {"r²SCAN": 0.41}, "in_r²SCAN": {"start's_distance_from_the_void_Å": 0.6, "at_the_start": {"neighbours": {"N": {"count": 2, "shortest_Å": 2.25, "mean_Å": 2.35}, "Ti": {"count": 10, "shortest_Å": 2.56, "mean_Å": 3.0}}, "charge_e": -0.75, "volume_Å³": 22.2, "moment_μB": 0.0}, "host_atoms_displaced_over_1_Å_at_the_start": {"N": 1}, "rise_in_the_cell's_pressure_on_insertion_GPa": 0.86, "estimated_change_at_a_relaxed_volume_eV": {"solution_energy": -0.05, "barrier": -0.22}, "at_the_top": {"neighbours": {"N": {"count": 1, "shortest_Å": 2.26, "mean_Å": 2.26}, "Ti": {"count": 7, "shortest_Å": 2.47, "mean_Å": 2.86}}, "charge_e": -0.62, "volume_Å³": 23.3, "moment_μB": 0.0}, "moving_most_across_the_top": "the guest", "at_the_end": {"neighbours": {"N": {"count": 1, "shortest_Å": 2.28, "mean_Å": 2.28}, "Ti": {"count": 8, "shortest_Å": 2.56, "mean_Å": 2.81}}, "charge_e": -0.85, "volume_Å³": 22.3, "moment_μB": 0.0}, "jump_Å": 3.77, "neighbours_left_behind": 9, "other_atoms_that_moved_over_1_Å": ["N 1.6", "Ti 1.4", "Ti 1.2"], "band": [[0.0, 0.0], [0.1, 0.77], [0.1, 1.0], [0.2, 1.28], [0.6, 0.92], [1.0, 1.25], [1.8, 1.99], [2.7, 2.69], [3.1, 2.6], [3.5, 2.19], [3.8, 2.02]], "other_bands'_tops_eV": ["3.85", "4.11", "5.46 (unfinished)", "6.00 (unfinished)"], "proposed_paths_that_gave_no_band": 1, "moved_with_spin": false, "rise_in_the_cell's_pressure_from_start_to_top_GPa": 1.95}, "notes_on_the_results": {"doubts": ["The host settled by 0.4 eV around this guest, so its cell is no longer quite the one that other guests met."]}}, {"cell": 2, "top_over_the_element_eV": {"r²SCAN": 5.61, "PBEsol": 5.48, "RPBE": 5.52}, "in_r²SCAN": {"start's_distance_from_the_void_Å": 1.2, "at_the_start": {"neighbours": {"N": {"count": 1, "shortest_Å": 2.31, "mean_Å": 2.31}, "Ti": {"count": 9, "shortest_Å": 2.53, "mean_Å": 2.96}}, "charge_e": -1.37, "volume_Å³": 27.5, "moment_μB": 0.0, "atoms_near": "N -0.10 2.30 0.14; Ti -0.44 -2.49 -0.05; Ti 1.67 -1.08 -2.04; Ti 1.22 1.95 -1.69; Ti -0.75 -0.07 -2.80; Ti 0.12 -1.20 2.68; Ti -1.47 2.05 1.71; Ti -1.62 2.30 -1.19; Ti 2.51 -1.54 0.95; N -0.08 -2.42 -1.94; N -1.30 0.26 2.83; N 1.70 0.67 2.54; Ti 1.49 2.63 1.56; N -0.45 1.86 -2.90; Ti -3.37 -0.36 -0.92; N -1.01 -2.73 2.03"}, "host_atoms_displaced_over_1_Å_at_the_start": {"N": 7, "Ti": 4}, "rise_in_the_cell's_pressure_on_insertion_GPa": 3.01, "estimated_change_at_a_relaxed_volume_eV": {"solution_energy": -0.18, "barrier": -0.2}, "at_the_top": {"neighbours": {"N": {"count": 2, "shortest_Å": 2.17, "mean_Å": 2.22}, "Ti": {"count": 6, "shortest_Å": 2.48, "mean_Å": 2.75}}, "charge_e": -0.23, "volume_Å³": 21.3, "moment_μB": 0.0, "atoms_near": "N -1.36 1.44 0.89; N 0.90 -1.78 -1.07; Ti -0.81 1.89 -1.39; Ti -0.05 0.84 2.36; Ti 2.51 -0.53 -0.44; N 1.83 -0.85 1.68; N -0.76 0.33 -2.60; Ti -0.99 -2.46 -1.12; Ti 1.07 -2.55 0.81; N -0.94 -2.68 0.93; N -2.57 -1.31 -1.18; Ti 0.79 -0.90 -2.90; N 2.47 0.16 -2.23; N -0.66 -0.98 3.14"}, "moving_most_across_the_top": "the guest", "at_the_end": {"neighbours": {"N": {"count": 3, "shortest_Å": 2.03, "mean_Å": 2.22}, "Ti": {"count": 8, "shortest_Å": 2.53, "mean_Å": 2.87}}, "charge_e": 0.02, "volume_Å³": 17.8, "moment_μB": 0.0}, "jump_Å": 4.53, "neighbours_left_behind": 9, "other_atoms_that_moved_over_1_Å": ["N 1.9"], "band": [[0.0, 0.0], [0.5, 0.26], [1.0, 1.02], [1.6, 2.14], [2.1, 3.34], [2.8, 3.89], [3.4, 4.12], [3.9, 4.03], [4.2, 3.84], [4.4, 3.62], [4.5, 3.59]], "other_bands'_tops_eV": ["4.97", "4.15 (unfinished)"], "moved_with_spin": false, "rise_in_the_cell's_pressure_from_start_to_top_GPa": 1.34}}], "run_times": ["a search for paths on the learned potential PET-MAD-S 1.6 (121 atoms): 2,366 s on 16 vCPUs (AMD EPYC).", "r²SCAN relaxations and elastic bands in our DFT code, for a guest in a void, 4 runs (121 atoms): 265 to 4,343 s each on 16 vCPUs (AMD EPYC, Intel Xeon).", "searches for saddles and their ends with a learned potential, and not DFT, 5 runs (121 atoms): 26 to 195 s each on one shared H100.", "r²SCAN relaxations and elastic bands in our DFT code, for a guest in a void, 10 runs (121 atoms): 29 to 280 s each on one H100.", "searches for lower electronic states, and single points in r²SCAN, PBEsol and RPBE, in our DFT code, 6 runs (120 to 121 atoms): 37 to 102 s each on one H100.", "a search for paths on the learned potential PET-MAD-S 1.6, 2 runs (121 atoms): 1,615 to 2,588 s each on 4 vCPUs (AMD EPYC).", "r²SCAN relaxation of an element's crystal in our DFT code (1 atoms): 7 s on 8 vCPUs (AMD EPYC).", "PBEsol relaxation of an element's crystal in our DFT code (1 atoms): 7 s on 8 vCPUs (AMD EPYC).", "RPBE relaxation of an element's crystal in our DFT code (1 atoms): 7 s on 8 vCPUs (AMD EPYC).", "searches for lower electronic states, and single points in r²SCAN, PBEsol and RPBE, in our DFT code, 2 runs (120 atoms): 33 to 42 s each on one H200."]}